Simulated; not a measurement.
{"formula": "Sr2CuAu3Sb4", "space_group": "P-4m2", "property": "Mössbauer parameters", "of": {"nucleus": "121Sb"}, "method": {"name": "r²SCAN+rVV10", "program": "dft", "known_error": "In our tests its isomer shifts missed 16 measured ones by 0.5 mm/s on average, and its quadrupole couplings missed 83 measured ones of various elements, three of them Sb's, by 10% in the median."}, "notes": ["The parameters are for atoms at rest. Velocities are for the γ ray of 37.13 keV. The coupling is eQVzz, for the ground level's tabulated quadrupole moment Q of −543 mb (Stone, IAEA, INDC(NDS)-0833, 2021). A site's number counts its element's sites in the structure's order.", "The isomer shift is against InSb, from the density at the nucleus by a straight line that is fitted to the measured shifts of 16 sites. In our tests that line put InSb itself at +0.47 mm/s, and not at zero. How well it ranks similar crystals hasn't been tested.", "Spin–orbit coupling is left out, which can move the gradients at and beside Au and Sb. In our tests it moved some heavy elements' by next to nothing, and Bi's in Bi₂Se₃ by over half."], "values": {"sites": {"Sb1": {"isomer_shift_mm_per_s": -2.48, "quadrupole_coupling_mm_per_s": 8.75, "Vzz_1e21_V_per_m2": -20.0, "asymmetry": 0, "Vzz_axis": "along c"}, "Sb2": {"isomer_shift_mm_per_s": -2.52, "quadrupole_coupling_mm_per_s": 8.79, "Vzz_1e21_V_per_m2": -20.0, "asymmetry": 0, "Vzz_axis": "along c"}, "Sb3": {"isomer_shift_mm_per_s": 1.43, "quadrupole_coupling_mm_per_s": 3.96, "Vzz_1e21_V_per_m2": -9.03, "asymmetry": 0.26, "Vzz_axis": "at right angles to c"}}, "mean_isomer_shift_mm_per_s": -0.53}, "structure": {"cell": {"a": 4.637, "c": 11.489}, "sites": [["Sr", "2g", 0, 0.5, 0.2354], ["Cu", "1a", 0, 0, 0], ["Au", "1b", 0.5, 0.5, 0], ["Au", "2g", 0, 0.5, 0.6448], ["Sb", "1c", 0.5, 0.5, 0.5], ["Sb", "1d", 0, 0, 0.5], ["Sb", "2g", 0, 0.5, 0.8747]], "relaxed_in": "r²SCAN+rVV10", "starting_structure": "a calculated one from the Alexandria database"}, "ground_state": {"method": "r²SCAN+rVV10", "program": "dft", "energy_above_hull_meV_per_atom": 78, "magnetic_order": "none"}, "notes_on_the_results": {"notes": ["By Löwdin's projections, Sb1's valence shell holds 1.77 s and 3.48 p electrons, of which the p orbital along the axis of Vzz holds 1.34 electrons, and the two across it 1.07 each on average; Sb2's valence shell holds 1.77 s and 3.47 p electrons, of which the p orbital along the axis of Vzz holds 1.34 electrons, and the two across it 1.07 each on average; Sb3's valence shell holds 1.58 s and 3.92 p electrons, of which the p orbital along the axis of Vzz holds 1.37 electrons, and the two across it 1.27 each on average. These counts move charge from anions to cations, so they compare only between sites with like neighbours, and to about 0.03 electron. In our tests such counts followed large changes of a gradient, but not always those of about 10%. In a few test crystals an s electron was worth about −19 mm/s of shift, and a p electron +1."]}, "run_times": {"this_property": ["r²SCAN+rVV10 single point with electric field gradients, 2 runs (10 atoms): 14 s (768 k-points) and 48 s (1,620 k-points) on 16 vCPUs.", "r²SCAN+rVV10 single point (10 atoms, 384 k-points): 48 s on 4 vCPUs (AMD EPYC).", "Together these used 20 vCPU-minutes."]}}